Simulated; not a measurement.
{"formula": "ScGa3N4", "space_group": "Cm", "property": "point defect", "of": {"defect": "interstitial Ga"}, "method": {"name": "HSE06 supercell at one k-point, with the atoms relaxed from where r²SCAN left them after a search in PBEsol, and corrected for its size, with r²SCAN's changes of energy in a larger supercell of 144 atoms", "program": "VASP 6.6.1, with our DFT code for the band gap and the permittivities, and pydefect 0.10.1 for the correction", "known_error": "This sort of defect wasn't checked systematically, but donors' levels deeper than 0.1 eV were 0.3 eV from measured ones on average, and anion vacancies' 0.5 eV; those tests had no larger supercell and no relaxation in the hybrid."}, "notes": ["Charges from +3 to +1 were calculated, in a supercell of 72 atoms whose images lie 9.8 Å apart. There, at one mean-value k-point, away from Γ, VASP relaxed 29 defect structures with PBEsol, and then, with r²SCAN, the best at each charge that the defect held. A relaxation stops, often at its first step in the second functional, once it is predicted to gain under 4 meV more in the first or 8 meV in the second, and that gain is counted. One that runs out of steps may have up to 50 meV left. The size correction (after Kumagai and Oba) uses a static permittivity of 10.5 to 11.8 by axis.", "Each charge's spin was chosen in PBEsol, at a k-point that splits degenerate levels, so a higher one may be the true one. Only its likeliest places were calculated, so a lower one may have been missed. Only the nearest neighbours are listed, so longer bonds may be left out.", "The remaining notes are on the crystal's structure and ground state.", "The gap in r²SCAN is typically 20 to 30% too narrow, by our tests."], "caution": "Some of these results are doubtful; see the notes after them.", "structure": {"cell": {"a": 11.922, "b": 3.263, "c": 5.664, "beta": 118.33}, "sites": [["Sc", "2a", 0, 0, 0], ["Ga", "2a", 0.2433, 0, 0.9038], ["Ga", "2a", 0.4974, 0, 0.4916], ["Ga", "2a", 0.7493, 0, 0.4161], ["N", "2a", 0.057, 0, 0.7067], ["N", "2a", 0.3067, 0, 0.3015], ["N", "2a", 0.5645, 0, 0.242], ["N", "2a", 0.8014, 0, 0.8011]], "relaxed_in": "r²SCAN", "starting_structure": "an ordered model of a disordered alloy, made by putting other elements into a structure from the Materials Project or the Crystallography Open Database and relaxing it with the learned potential PET-OMat"}, "values": {"host_band_gap_eV": 3.39, "stable_charges": null, "transition_levels": [{"charges": "+3/+1", "above_valence_band_eV": 2.37, "below_conduction_band_eV": 1.01}, {"charges": "+1/0", "above_valence_band_eV": null, "below_conduction_band_eV": null}]}, "ground_state": {"method": "r²SCAN", "program": "our DFT code", "energy_above_hull_meV_per_atom": 135, "magnetic_order": "none"}, "notes_on_the_results": {"notes": ["VASP then relaxed the perfect cell and three of the defect's structures in HSE06, on the same lattice. The perfect cell's atoms moved by up to 0.01 Å, which gained 0.01 eV, and the defect's structures were given the same moves beforehand. The valence-band top is the perfect cell's highest level, moved by r²SCAN's step from its k-point to the true top, and the gap of 3.4 eV is HSE06's by our DFT code.", "The study in r²SCAN has these doubts. No charge more negative than +1 was calculated. The defect may rearrange again to take more carriers, so which of those are stable isn't known. The hybrid started only from its structures, so a level beside a charge of 0 isn't settled here either.", "With r²SCAN, VASP also relaxed the states that are stable or nearly so in a larger supercell, of 144 atoms whose images lie 12.4 Å apart, and corrected them likewise. That changed their energies by −0.06 eV at +3, +0.06 eV at +2 and +0.14 eV at +1. HSE06 wasn't run in that cell, and its energies at those charges are given the same changes. A still larger cell might move a level by up to as much again, either way.", "As the Fermi level rises through the gap, the defect's charge seems to go from +3 to +1, then 0. (+3/+1) lies 2.37 eV above the valence-band top and 1.01 eV below the conduction-band bottom. It takes more than one electron at once (negative U), and there the charge +2 lies 0.20 eV higher. (+1/0) is shallow: no supercell had that charge, and a hydrogen-like model with a calculated band mass of 0.22 free-electron masses binds it by roughly 0.025 eV. No negative state was found to be stable in the gap.", "Counting from the valence-band top, the study from r²SCAN's energies, in the same gap, has (+3/+1) at 2.30 eV; (+1/0) shallow, about 0.025 eV from the conduction-band bottom by a hydrogen-like model. Not all of that study's levels are settled.", "At a charge of +3, it has 4 N at 1.91 to 2.33 Å. At a charge of +1, it has 3 N at 1.91 to 2.07 Å and 1 Ga at 2.28 Å, and one N atom has moved 0.9 Å off its site.", "The defect's own relaxation in HSE06 gained 0.03 eV at +3, 0.03 eV at +2 and 0.02 eV at +1.", "The following capture's numbers are only for information, and aren't settled, since one of its two states isn't counted as stable. At a charge of +1 the defect can capture a hole from the valence-band top, which frees 2.17 eV. The atoms then move, by 4.1 amu^½ Å in mass-weighted distance, and give 0.95 eV to phonons, so the emission peaks at 1.22 eV. Of that relaxation, 0.21 eV is the correction for the cell's size, mostly for the ions' polarisation beyond it. The motion and its forces are only those within the cell. By the forces that set off that motion, the phonons' mean energy is 52 meV, and so the Huang–Rhys factor is 18. That makes the band 0.52 eV wide at half its height in the cold, and 0.60 eV at 300 K. The two states' parabolas cross 0.39 eV up, which is the classical barrier to capture without light. Any error in HSE06's gap passes into these energies. This capture is at the level (+2/+1), 2.17 eV above the valence-band top and 1.21 eV below the conduction-band bottom. That isn't among the levels above, since the state at a charge of +2 misses being stable by 0.20 eV where it comes nearest. In that state, with one unpaired electron and 63% of the atoms' spin on one Ga and two N, it has 3 N at 1.87 to 2.04 Å, and one Ga atom has moved 0.8 Å away from it.", "No run was made at a charge of 0, so a deeper state there isn't ruled out. No run was made at a negative charge, since the search stops where PBEsol shows no level of the defect's own for more electrons, so such a state isn't ruled out. No search was made for a distortion that traps its electron on the host's atoms, and one so light is taken to stay free.", "HSE06 often makes so wide a gap too narrow, by a few tenths of an eV or, in the widest, by over 2 eV, so levels may lie further from one edge or both than is given, and one just inside the true gap may be missed."]}, "run_times": {"this_property": ["Our DFT code, r²SCAN single point (8 atoms, 96 k-points): 5 s on 4 vCPUs (Intel Xeon 6975P-C).", "Our DFT code, HSE06 single point with band energies (8 atoms, 108 k-points, bands at 4 k-points): 42 s on 16 vCPUs (AMD EPYC).", "Our DFT code, r²SCAN single point with band energies (8 atoms, 225 k-points, bands at 4 k-points): 8 s on 4 vCPUs (AMD EPYC 9R45).", "Our DFT code, r²SCAN DFPT Γ-point phonons, permittivity and Born charges with their ground state (8 atoms, 160 k-points, further k-points of its own for the field's response): 17 s on 16 vCPUs (AMD EPYC).", "pydefect, finite-size charge corrections, 40 runs: 2 to 3 s each on 4 vCPUs, summing to 90 s.", "Its runs, timed or not, include those on the perfect crystal, and the semilocal search for the defect's structures."]}}